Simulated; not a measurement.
{"formula": "V3CrRh6", "space_group": "P2_1/m", "property": "magnetic ground state among collinear orders", "method": {"name": "r²SCAN", "program": "dft", "known_error": "On metals of V to Ni other than oxides and halides in our tests, it told rightly whether a magnet has a net moment or is an antiferromagnet in 82 of 96, made strong magnets' net moments 14% too large on average, and gave moments to 13 of 22 that have no magnetic order. Its competing phases and elements may have used any of our builds. Put on one zero, their energies agreed within 0.13 meV per atom in nine of ten, but about one magnetic run in fifty ended in another state."}, "notes": ["The moments are spins alone, and a site's is that within a sphere whose radius is about 0.4 of its atom's shortest bond.", "A label such as V1 counts that element's sites, in the structure's order.", "r²SCAN puts the magnetic metals Cr, Fe and Co too low in energy beside many of their compounds, so one that has been made can seem unstable, most of all where that element is among its competing phases.", "Plain r²SCAN's moments in the antiferromagnetic metals that we tested were about right where the measured ones are large, but 1 to 2 μB too high where those are about 2 μB or less. Plain r²SCAN also gives moments, small or large, to many metals that have no magnetic order."], "caution": "Some of these results are doubtful; see the notes after them.", "structure": {"cell": {"a": 7.158, "b": 4.283, "c": 9.372, "beta": 110.04}, "sites": [["V", "2e", 0.0961, 0.25, 0.2269], ["V", "2e", 0.298, 0.25, 0.0295], ["V", "2e", 0.6848, 0.25, 0.6341], ["Cr", "2e", 0.8981, 0.25, 0.4293], ["Rh", "2e", 0.0858, 0.25, 0.7265], ["Rh", "2e", 0.2896, 0.25, 0.5261], ["Rh", "2e", 0.4972, 0.25, 0.3301], ["Rh", "2e", 0.4954, 0.25, 0.831], ["Rh", "2e", 0.7008, 0.25, 0.1317], ["Rh", "2e", 0.8899, 0.25, 0.9289]], "relaxed_in": "r²SCAN", "starting_structure": "a calculated one from the Alexandria database"}, "values": {"magnetic_order": "antiferromagnetic", "kind_of_order_is_decided_in_this_method": true, "net_moment_μB_per_formula_unit": 0.0, "site_moments_μB": {"V1": [1.3, -1.3], "V2": [0.2, -0.2], "V3": [0.46, -0.46], "Cr": [2.7, -2.7], "Rh3": [0.03, -0.03], "Rh4": [0.03, -0.03]}, "list_of_orders": [{"order": "the ground state's order (spins opposed in half of the Cr–Cr pairs at 2.72 Å, all of the V1–V3 pairs at 4.60 Å and all at 5.30 Å)", "energy_meV_per_magnetic_atom": -80}, {"order": "spins opposed in half of the Cr–Cr pairs at 2.72 Å, none of the V1–V3 pairs at 4.60 Å and all at 5.30 Å", "energy_meV_per_magnetic_atom": -75}, {"order": "spins opposed in half of the Cr–Cr pairs at 2.72 Å, all of the V1–V3 pairs at 4.60 Å and none at 5.30 Å", "energy_meV_per_magnetic_atom": -73}, {"order": "spins opposed in all of the Cr–Cr pairs at 2.72 Å, all of the V1–V3 pairs at 4.60 Å and none at 5.30 Å", "energy_meV_per_magnetic_atom": -65}, {"order": "parallel spins (1.1 μB on V)", "energy_meV_per_magnetic_atom": 0}]}, "ground_state": {"method": "r²SCAN", "program": "dft", "energy_above_hull_meV_per_atom": 31}, "notes_on_the_results": {"notes": ["By their coarse meshes of k-points, the list's energies can be several meV off.", "Spins are opposed in half of the Cr–Cr pairs at 2.67 Å and in all of the Cr–V1 pairs at 2.73 Å.", "This is the lowest state found from 28 collinear starts. The list's distances and energies, per magnetic atom, are from rougher runs with fewer k-points, on the structure relaxed from parallel spins. With the two compared states relaxed and with the full k-points, this state lies 98 meV per magnetic atom below parallel spins. The list leaves out further states, from −71 up. The atoms that count as magnetic here are 1/3 of the V and all of the Cr.", "By our own fit to the orders' energies, the Cr–Cr pairs at 2.72 Å favour opposed spins, yet this order has half of them parallel. So a non-collinear order, which this search leaves out, may be lower.", "In its magnetic order, a distortion shifts atoms by up to 0.03 Å, which is averaged out in the structure that is given."]}}